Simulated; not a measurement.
{"formula": "CoNi5Ga6", "space_group": "Immm", "property": "orbital make-up of the electronic states", "method": {"name": "r²SCAN, with Löwdin's projections of the states", "program": "our DFT code", "known_error": "In our tests on 61 crystals, our DFT code and VASP agreed within 0.05 eV on a centre and 1 point on a share nine times in ten, but another choice of orbitals often changes a share by 10 to 60% of itself, and typically moves a centre by 0.1 eV, or by 0.3 for an early metal's d and 0.7 for a metal's p."}, "notes": ["Our DFT code projects the states on free atoms' orbitals, made orthogonal by Löwdin's method, and our own script averages over energy, so counts and shares are approximate.", "A shell's centre is the mean energy of the middle 80% of its filled states, over all its element's atoms, and its marks are the means around their 10% and 90% points. Its count includes its share of the bonds, so a formally empty shell has one too.", "Energies are from the Fermi level, and states are counted down to −12 eV, or −17 for Ga 4s and Ga 4p. A shell may have gaps between its marks, so its centre is a mean and needn't be a level. Weight in a distant band can pull a mark far out, and the centre too.", "Densities of states are of both spins, and are converged to about 5%, except beside narrow peaks and in dips. Those at the Fermi level are averaged over about 0.1 eV, so beside a steep edge they take in its tail.", "The rest of the states lies in shells that aren't named, such as most elements' outer s, or in no orbital, as between the atoms. Most metals' empty p shells aren't projected on, so their neighbours' counts and shares take in part of that weight.", "The remaining notes are on the crystal's structure and ground state.", "r²SCAN puts the magnetic metals Cr, Fe and Co too low in energy beside many of their compounds, so one that has been made can seem unstable, most of all where that element is among its competing phases.", "r²SCAN can give a metal moments that are too large, or that the real one lacks, and can choose the wrong order."], "values": {"filled_shells": {"Co 3d": {"electrons_per_atom": 7.9, "centre_eV": -2.39, "lower_mark_eV": -4.4, "upper_mark_eV": -1.1}, "Ni 3d": {"electrons_per_atom": 8.9, "centre_eV": -2.27, "lower_mark_eV": -4.0, "upper_mark_eV": -1.1}, "Ga 4s": {"electrons_per_atom": 1.1, "centre_eV": -7.94, "lower_mark_eV": -11.1, "upper_mark_eV": -4.3}, "Ga 4p": {"electrons_per_atom": 2.4, "centre_eV": -4.83, "lower_mark_eV": -9.5, "upper_mark_eV": -1.4}}, "states_at_the_fermi_level_per_eV_per_atom": 0.37, "mean_states_per_eV_per_atom_in_ranges_from_the_fermi_level": {"−1.5 to 0 eV": 0.62, "−0.3 to 0 eV": 0.4, "0 to 0.3 eV": 0.36, "0 to 1.5 eV": 0.3}, "shares_at_the_fermi_level_percent": {"Ni 3d": 50, "Ga 4p": 26, "Co 3d": 12, "Ga 4s": 5, "the rest": 6}, "states_at_the_fermi_level_per_eV_per_atom_of_its_element": {"Co 3d": 0.54, "Ni 3d": 0.44, "Ga 4s": 0.039, "Ga 4p": 0.19}}, "structure": {"cell": {"a": 4.085, "b": 5.723, "c": 12.252}, "sites": [["Co", "2a", 0, 0, 0], ["Ni", "2d", 0.5, 0, 0.5], ["Ni", "4i", 0, 0, 0.3312], ["Ni", "4j", 0.5, 0, 0.1651], ["Ga", "4h", 0, 0.2479, 0.5], ["Ga", "8l", 0, 0.2509, 0.1666]], "relaxed_in": "r²SCAN", "starting_structure": "a calculated one from the Alexandria database"}, "ground_state": {"method": "r²SCAN", "program": "our DFT code", "energy_above_hull_meV_per_atom": 47, "magnetic_order": "antiferromagnetic"}, "notes_on_the_results": {"notes": ["Within 1.5 eV of the Fermi level the density of states, per eV and atom and averaged over about 0.1 eV, is highest (1.33) at the lower end of that range. Within 1.5 eV of the Fermi level it is lowest (0.19) at +1.40 eV.", "The remaining notes are on the crystal's structure and ground state.", "The crystal's relaxation began in space group C2/m with 12 atoms in the primitive cell, and ended within 0.03 Å of the higher symmetry of space group Immm."]}, "run_times": {"this_property": ["Our DFT code, r²SCAN single point with density of states (24 atoms, 162 k-points, 1,152-point k-mesh for the density of states, spin-polarised): 9.6 min on 16 vCPUs (Intel Xeon)."]}}